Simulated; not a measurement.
{"formula": "KPO3", "space_group": "P2_1/c", "property": "point defect", "of": {"defect": "Ca on K's site", "site": ["K", "4e", 0.2282, 0.082, 0.8784]}, "method": {"name": "r²SCAN supercell at one k-point, searched from several starting structures in PBEsol, corrected for its size, and set against HSE06's band edges", "program": "VASP 6.6.1, with our DFT code for the band edges and the permittivity, and pydefect 0.10.1 for the correction"}, "notes": ["This Ca has its usual valence at a charge of +1, so at −1 the last electrons may be trapped on the host's atoms beside it. Only the nearest neighbours are listed, so longer bonds may be left out. HSE06 often makes so wide a gap too narrow, by a few tenths of an eV or, in the widest, by over 2 eV, so levels may lie further from one edge or both than is given, and one just inside the true gap may be missed. The edges' error also passes into the formation energies of charged states, and of those with a shallow or localised carrier.", "The remaining notes are on the crystal's structure and ground state.", "The gap in r²SCAN is typically 20 to 30% too narrow, by our tests."], "caution": "Some of these results are doubtful; see the notes after them.", "values": {"host_band_gap_eV": 7.04, "stable_charges": [1, -1], "transition_levels": [{"charges": "+1/-1", "above_valence_band_eV": 5.32, "below_conduction_band_eV": 1.72}], "formation_energy_with_fermi_level_at_valence_band_top_eV": {"+1": -3.28, "0": 2.75, "-1": 7.36}, "formation_energy_with_fermi_level_in_mid_gap_eV": 0.24, "growth_for_these_energies": {"favours_the_defect": "most", "chemical_potentials_from_elements_at_0_K_eV": {"Ca": -5.17, "K": -2.43}, "in_equilibrium_with": ["elemental P", "solid K₂CaP₄O₁₂ (structure by analogy)", "solid K₂CaP₂O₇ from the Materials Project"]}}, "structure": {"cell": {"a": 7.371, "b": 11.976, "c": 11.913, "beta": 114.96}, "sites": [["K", "4e", 0.0746, 0.1425, 0.4198], ["K", "4e", 0.2282, 0.082, 0.8784], ["K", "4e", 0.3056, 0.744, 0.9002], ["P", "4e", 0.2495, 0.171, 0.1769], ["P", "4e", 0.2825, 0.5715, 0.6541], ["P", "4e", 0.3914, 0.5549, 0.1638], ["O", "4e", 0.1037, 0.2379, 0.2045], ["O", "4e", 0.1526, 0.6617, 0.6644], ["O", "4e", 0.1614, 0.045, 0.1437], ["O", "4e", 0.2727, 0.5484, 0.0278], ["O", "4e", 0.2846, 0.5737, 0.2439], ["O", "4e", 0.3175, 0.2096, 0.0824], ["O", "4e", 0.36, 0.5768, 0.5576], ["O", "4e", 0.439, 0.1505, 0.3094], ["O", "4e", 0.4678, 0.5553, 0.79]], "relaxed_in": "r²SCAN", "starting_structure": "a measured one from the Crystallography Open Database"}, "ground_state": {"method": "r²SCAN", "program": "our DFT code", "energy_above_hull_meV_per_atom": 0, "magnetic_order": "none"}, "notes_on_the_results": {"notes": ["Charges from +1 to −1 were calculated, in a supercell of 120 atoms whose images lie 11.9 Å apart. There, at one mean-value k-point, away from Γ, VASP relaxed 13 defect structures with PBEsol, and then, with r²SCAN, the best at each charge that the defect held. A relaxation stops, often at its first step in the second functional, once it is predicted to gain under 4 meV more in the first or 8 meV in the second, and that gain is counted. One that runs out of steps may have up to 50 meV left. The size correction (after Kumagai and Oba) uses a static permittivity of 4.8 to 5.5 by axis. Of three sites it is on the one that is lowest at a charge of +1, by 0.06 and 0.37 eV in PBEsol. Its other charges were started only there, and on another site its levels may differ.", "Aligned by the mean electrostatic potential, HSE06's valence-band top lies 0.84 eV below r²SCAN's, and its conduction-band bottom 0.29 eV above r²SCAN's, whose gap is 5.90 eV with the supercell's settings. Unless it is said below, a deep level stays put while those edges move, so its depth changes by that edge's shift.", "The level (+1/−1) takes more than one electron at once (negative U), and there the charge 0 lies 0.70 eV higher.", "At a charge of +1, it has 7 O at 2.34 to 3.35 Å, where K had 7 O at 2.60 to 3.16 Å. At a charge of −1, it has 6 O at 2.26 to 2.52 Å, where K had 7 O at 2.60 to 3.16 Å (of which 1 O is now 3.57 Å away), and lies 0.3 Å off the site, and 2 O atoms have moved 1.3 to 1.5 Å off their sites.", "At a charge of −1 the extra electrons spread widely from each of the search's usual starting structures that settled in PBEsol, whose conduction band lies too low. So four distorted starting structures were relaxed again at a k-point where that band lies 0.63 eV higher. The lowest structure that kept those electrons localised was relaxed in r²SCAN at the usual k-point, and kept them there too.", "O₂ is taken as no richer than at 1000 K and 1 bar, and all else is at 0 K. With the Fermi level less than 3.28 eV above the valence-band top its energy is below zero, so it would form until it had pushed the Fermi level back.", "Another form of this crystal is 5 meV per atom lower, so this one may be unstable to a distortion that this supercell can't hold."], "on_the_method": {"known_error": "Twenty donors' levels were 0.15 eV from measured ones on average, but the seven deeper than 0.1 eV were 0.4 off and the worst 1.4; formation energies were 0.5 eV off for Schottky and Frenkel pairs, nearly all in halides, and a like calculation of neutral oxygen vacancies was 0.8 eV off."}}, "run_times": {"this_property": ["Our DFT code, r²SCAN single point (60 atoms, 12 k-points): 10 s on 16 vCPUs (Intel Xeon).", "Our DFT code, HSE06 single point with band energies (60 atoms, 6 k-points, bands at 1 k-point): 5.4 min on 32 vCPUs (AMD EPYC).", "Our DFT code, r²SCAN single point with band energies (60 atoms, 24 k-points, bands at 4 k-points): 31 s on 16 vCPUs (Intel Xeon).", "Our DFT code, r²SCAN DFPT Γ-point phonons, permittivity and Born charges with their ground state (60 atoms, 12 k-points, further k-points of its own for the field's response): 4.8 min on 16 vCPUs (Intel Xeon).", "pydefect, finite-size charge corrections, 13 runs: 2 to 3 s each on 4 vCPUs, summing to 35 s.", "Its runs, timed or not, include those on the perfect crystal, and any on an element, but not those behind its hull of competing phases."]}}